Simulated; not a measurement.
{"formula": "CaCuGa", "space_group": "Imm2", "property": "Bader charges", "method": {"name": "r²SCAN, with Bader's analysis of the density", "program": "our DFT code", "known_error": "In our tests on over 100 crystals, our DFT code's and VASP's mean charges of an element differed by 0.01 e in the median, and by about 0.3 e at most, in perchlorates, where our DFT code's match a calculation with all the electrons."}, "notes": ["Sites are numbered by element in the order of the structure's list, and are given only where an element's atoms differ by 0.05 e or more.", "A Bader charge is not an oxidation state: in a salt it's usually smaller, and in an alloy it also counts how the atoms share the space.", "Our own script averages the atoms' charges, and gives any maximum of the density on a bond between two like atoms of a non-metal or metalloid to those atoms.", "Electrons between the atoms, as in an electride, count as an atom's unless the density has a maximum there."], "values": {"mean_charges_e": {"Ca": 1.35, "Cu": -0.73, "Ga": -0.62}, "charges_of_unlike_sites_e": {"Ga1": -0.61, "Ga2": -0.59, "Ga3": -0.67}, "mean_basin_volumes_Å3": {"Ca": 14.0, "Cu": 20.8, "Ga": 23.3}}, "structure": {"cell": {"a": 4.43, "b": 21.629, "c": 7.283}, "sites": [["Ca", "2a", 0, 0, 0], ["Ca", "2b", 0, 0.5, 0.1069], ["Ca", "4d", 0, 0.1638, 0.1077], ["Ca", "4d", 0, 0.3308, 0.995], ["Cu", "4d", 0, 0.0634, 0.3902], ["Cu", "4d", 0, 0.2278, 0.7128], ["Cu", "4d", 0, 0.394, 0.387], ["Ga", "4d", 0, 0.1062, 0.7158], ["Ga", "4d", 0, 0.2724, 0.3868], ["Ga", "4d", 0, 0.4383, 0.7167]], "relaxed_in": "r²SCAN", "starting_structure": "a calculated one from the Open Quantum Materials Database"}, "ground_state": {"method": "r²SCAN", "program": "our DFT code", "energy_above_hull_meV_per_atom": 7, "magnetic_order": "none"}, "notes_on_the_results": {"notes": ["The remaining notes are on the crystal's structure and ground state.", "The crystal lies 7 meV per atom above another structure of this formula, one built by analogy with a form of EuCuGa, in space group Imm2 too but with its atoms arranged differently."]}, "run_times": {"this_property": ["Our DFT code, r²SCAN single point with Bader charges (18 atoms, 288 k-points): 43 s on 16 vCPUs (Intel Xeon)."]}}